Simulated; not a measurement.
{"formula": "C7H6O2S5", "space_group": "P2_1", "property": "effective masses", "method": {"name": "r²SCAN+rVV10 without spin–orbit coupling or phonons, as the bare bands' conductivity masses, averaged over each edge's carriers at 300 K", "program": "The DFT code and BoltzTraP2 26.3.1"}, "notes": ["A carrier's mass is the harmonic mean over directions.", "The distance to the next band is the least at one k-point, among the states within 0.1 eV of the edge.", "Values are capped at 50 mₑ. A heavier mass is only rough, and the interpolation's noise can make it far too light.", "Coordinates of k are in the reciprocal axes of the conventional cell.", "The remaining notes are on the crystal's structure and ground state.", "In a crystal of molecules, the gap in r²SCAN+rVV10 was typically 35 to 45% narrower than by G₀W₀ in our tests."], "caution": "Some of these results are doubtful; see the notes after them.", "values": {"electron_mass_mₑ": 7.4, "electron_masses_by_direction_mₑ": {"along b": 2.7, "at 6° from the normal to the ab plane": 45, "at 6° from a": "over 50"}, "electron_density_of_states_mass_mₑ": 11, "effective_density_of_conduction_states_at_300_K_per_cm3": 9.4e+20, "conduction_bottom_at": "zone-boundary point k = (0.5, 0.5, 0)", "distance_to_the_next_conduction_band_eV": 0.0, "hole_mass_mₑ": 8.5, "hole_masses_by_direction_mₑ": {"along b": 4.4, "at 2° from the normal to the bc plane": 11, "at 2° from c": 28}, "hole_density_of_states_mass_mₑ": 11, "effective_density_of_valence_states_at_300_K_per_cm3": 9.7e+20, "valence_top_at": "near k = (0.4, 0, 0.04)", "distance_to_the_next_valence_band_eV": 0.0}, "structure": {"cell": {"a": 9.526, "b": 5.466, "c": 9.632, "beta": 91.51}, "sites": [["C", "2a", 0.0026, 0, 0.261], ["C", "2a", 0.1771, 0.6365, 0.2282], ["C", "2a", 0.1914, 0.7014, 0.3639], ["C", "2a", 0.3787, 0.2118, 0.7702], ["C", "2a", 0.4101, 0.0321, 0.8853], ["C", "2a", 0.4245, 0.3346, 0.2556], ["C", "2a", 0.4543, 0.5259, 0.3671], ["H", "2a", 0.2938, 0.1447, 0.7008], ["H", "2a", 0.315, -0.0156, 0.9401], ["H", "2a", 0.3497, 0.3903, 0.8109], ["H", "2a", 0.4057, 0.1564, 0.3023], ["H", "2a", 0.4619, 0.9489, 0.5651], ["H", "2a", 0.4885, 0.1058, 0.9592], ["O", "2a", 0.4611, 0.8052, 0.83], ["O", "2a", 0.4972, 0.7501, 0.3099], ["S", "2a", 0.0561, 0.8073, 0.1298], ["S", "2a", 0.0906, 0.9482, 0.4173], ["S", "2a", 0.1181, 0.7134, 0.7636], ["S", "2a", 0.2638, 0.4024, 0.1438], ["S", "2a", 0.3105, 0.5683, 0.4825]], "relaxed_in": "r²SCAN+rVV10", "starting_structure": "a measured one from the Crystallography Open Database"}, "ground_state": {"method": "r²SCAN+rVV10", "program": "dft", "energy_above_hull_meV_per_atom": 288, "magnetic_order": "none"}, "notes_on_the_results": {"notes": ["Electrons, whose edge lies at the zone-boundary point k = (0.5, 0.5, 0): 2.73 mₑ along b, 44.9 at 6° from the normal to the ab plane and 60 at 6° from a, with a harmonic mean of 7.41. Their density-of-states mass, with all bands and valleys, is 11.2 mₑ. Two bands meet at the edge, to within 5 meV.", "HSE06 puts the valence top at Γ, so the holes' masses may differ from these."], "on_the_method": {"known_error": "We have no test on crystals of molecules or on bands as narrow as its electrons' and holes', whose masses depend strongly on the functional, and whose real carriers often hop as small polarons."}}, "run_times": {"this_property": ["r²SCAN+rVV10 single point with band energies, 6 runs (40 atoms, 24 k-points): from 5 s (bands at 1 k-point) to 64 s (bands at 320 k-points) on 16 vCPUs (AMD EPYC), summing to 4.0 min.", "BoltzTraP2, band interpolation and Boltzmann transport (40 atoms, 4 bands, 379 irreducible k-points): 2 s on 4 vCPUs (AMD EPYC).", "Together these used 64 vCPU-minutes."]}}